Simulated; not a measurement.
{"formula": "SrMgSn", "space_group": "Pnma", "property": "vacancy", "of": {"defect": "Sr vacancy", "charge": 0}, "method": {"name": "r²SCAN supercell, relaxed in a fixed cell", "program": "dft", "known_error": "In 25 pure metals the vacancy's energy was 0.3 eV from the measured one on average and up to 1.1 eV off; no alloy or metallic compound was checked, and of magnetic compounds only two oxides, whose O vacancies were 0.3 and 0.9 eV too high."}, "notes": ["It is in a supercell of 72 atoms that repeats every 12.1 Å.", "In the compound the chemical potential of Sr is at most its element's, and wherever it is lower, the vacancy costs less by as much.", "The values leave out spin–orbit coupling."], "caution": "Some of these results are doubtful; see the notes after them.", "structure": {"cell": {"a": 8.209, "b": 4.888, "c": 8.856}, "sites": [["Sr", "4c", 0.0109, 0.25, 0.1895], ["Mg", "4c", 0.1474, 0.25, 0.5678], ["Sn", "4c", 0.2788, 0.25, 0.8931]], "relaxed_in": "r²SCAN", "starting_structure": "a measured one from the Crystallography Open Database"}, "values": {"formation_energy_with_its_atom_put_in_its_element_eV": 2.47, "the_same_with_no_atom_moved_eV": 2.77, "element_as": "fcc Sr (space group Fm-3m, ferromagnetic in r²SCAN, unlike the real metal; the moments lower that metal by about 8 meV per Sr atom)", "change_of_net_moment_muB": 0.0}, "ground_state": {"method": "r²SCAN", "program": "dft", "energy_above_hull_meV_per_atom": 0, "magnetic_order": "none"}, "notes_on_the_results": {"notes": ["The energy with no atom moved is rough, since it adds the gain by relaxing as found on the relaxation's coarser k-points.", "Relaxing moves the nearest atoms: 5 Sn by 0.07 Å outwards; 6 Mg by 0.05 to 0.25 Å inwards.", "The defect shifts the Fermi level of so small a cell, so the energy can lie 0.5 eV above a lone defect's.", "The final run's finer k-points raised the vacancy's energy by 0.08 eV, which is included. A learned potential (PET-OMat) gave DFT its first guess, and found no other low minimum by pushing the atoms around this vacancy.", "The remaining notes are on the crystal's structure and ground state.", "The ground state's bands, in r²SCAN, touch or overlap only slightly, and that functional can close a real gap."]}, "run_times": {"this_property": ["The learned potential PET-OMat, relaxations of a supercell with a vacancy (71 atoms, 1 defect position): 35 s on 16 vCPUs (AMD EPYC).", "r²SCAN relaxation in a fixed cell, 2 runs (4 k-points, 4 steps): 33 s (72 atoms) and 40 s (71 atoms) on 16 vCPUs (AMD EPYC).", "r²SCAN single point, 4 runs (71 atoms): from 25 s (4 k-points) to 99 s (3×3×3 k-mesh) on 16 vCPUs, summing to 4.2 min.", "r²SCAN single point, 2 runs (12 atoms): 9 s (24 k-points) and 18 s (162 k-points) on 4 vCPUs (AMD EPYC).", "Together these used 97 vCPU-minutes.", "Its runs, timed or not, include those on the perfect crystal, but not any shared ones behind its element's energy."]}}